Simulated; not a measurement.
{"formula": "MoN", "space_group": "P6_3mc", "property": "barrier to an atom's migration", "of": {"atom": "N", "mechanism": "interstitial", "path": "the easiest"}, "method": {"name": "a search for hops in the learned potential PET-MAD, which gave no path to be calculated in r²SCAN", "program": "UPET 0.3.1 and ASE 3.30", "known_error": "For self-interstitials in our tests, plain r²SCAN was within 0.06 eV of the measured barrier in four pure metals, and 0.8 eV above it in platinum."}, "notes": ["Within one search, any second potential only recalculates the energies, with no atom moved, and its figures aren't given here."], "values": {"barrier_eV": null}, "structure": {"cell": {"a": 5.737, "c": 5.638}, "sites": [["Mo", "2a", 0, 0, 0], ["Mo", "6c", 0.4858, 0.5142, 0.0066], ["N", "2b", "1/3", "2/3", 0.7313], ["N", "6c", 0.1665, 0.8335, 0.263]], "relaxed_in": "r²SCAN", "starting_structure": "a measured one from the Crystallography Open Database"}, "ground_state": {"method": "r²SCAN", "program": "dft", "energy_above_hull_meV_per_atom": 33, "magnetic_order": "none"}, "notes_on_the_results": {"notes": ["No barrier is given, since the perfect crystal is unstable in the learned potential PET-MAD: relaxed from small random shifts, its atoms end up to 0.2 Å from their sites, and its energy falls by 11 meV per atom, which is too far for the search to follow hops between those sites. That rests on structures that the potential relaxed and DFT didn't."]}, "run_times": {"this_property": ["The learned potential PET-MAD, relaxations and nudged elastic bands for an interstitial's hops, unfinished (49 atoms): 23 s on 16 vCPUs (AMD EPYC)."]}}